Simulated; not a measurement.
{"formula": "PbFe2I8", "space_group": "C2/m", "property": "magnetic ground state among collinear orders", "method": {"name": "r²SCAN+U+rVV10 (U = 2.5 eV on Fe)", "program": "dft", "known_error": "On oxides and halides with a U in our tests, it told rightly whether a magnet has a net moment or is an antiferromagnet in 158 of 184, missed measured ordered moments by 0.3 μB on average, and gave an order to 10 of 11 that really have none. Its competing phases and elements may have used any of our builds. Put on one zero, their energies agreed within 0.13 meV per atom in nine of ten, but about one magnetic run in fifty ended in another state."}, "notes": ["The moments are spins alone, and a site's is that within a sphere whose radius is about 0.4 of its atom's shortest bond.", "A label such as I1 counts that element's sites, in the structure's order.", "The values with spin–orbit coupling rest on a further run, with no atom moved and the spins started along c. All the others leave it out.", "In our tests on five chlorides and bromides, the gap in r²SCAN with a U was up to 1.5 eV too narrow.", "With spin–orbit coupling a gap in r²SCAN+U+rVV10 is usually too narrow, so it needn't be nearer the real one than the gap without."], "caution": "Some of these results are doubtful; see the notes after them.", "structure": {"cell": {"a": 15.198, "b": 8.535, "c": 7.092, "beta": 94.62}, "sites": [["Pb", "2a", 0, 0, 0], ["Fe", "4i", 0.1778, 0, 0.6277], ["I", "4i", 0.1817, 0, 0.2658], ["I", "4i", 0.3356, 0, 0.7635], ["I", "8j", 0.0925, 0.2435, 0.7341]], "relaxed_in": "r²SCAN+U+rVV10 (U = 2.5 eV on Fe)", "starting_structure": "a calculated one from the Alexandria database"}, "values": {"magnetic_order": "antiferromagnetic", "kind_of_order_is_decided_in_this_method": true, "net_moment_μB_per_formula_unit": 0.0, "site_moments_μB": {"Fe": [3.8, -3.8], "I1": [0.11, -0.11], "I2": [0.15, -0.15], "I3": [0.11, -0.11]}, "with_spin_orbit": {"sizes_of_spin_moments_μB": {"Fe": 3.78}}, "without_it_on_the_same_k_points": {"sizes_of_spin_moments_μB": {"Fe": 3.8}}, "list_of_orders": [{"order": "the ground state's order (spins opposed in all of the Fe–Fe pairs at 5.19 Å, none at 5.55 Å and half at 7.09 Å)", "energy_meV_per_magnetic_atom": -21}, {"order": "spins opposed in all of the Fe–Fe pairs at 5.19 Å, all at 5.55 Å and half at 7.09 Å", "energy_meV_per_magnetic_atom": -18.7}, {"order": "spins opposed in none of the Fe–Fe pairs at 5.19 Å, all at 5.55 Å and all at 7.09 Å", "energy_meV_per_magnetic_atom": -17.3}, {"order": "spins opposed in half of the Fe–Fe pairs at 5.19 Å, all at 5.55 Å and 1/4 at 7.09 Å", "energy_meV_per_magnetic_atom": -15.8}, {"order": "parallel spins", "energy_meV_per_magnetic_atom": 0}]}, "ground_state": {"method": "r²SCAN+U+rVV10", "program": "dft", "energy_above_hull_meV_per_atom": 80}, "notes_on_the_results": {"notes": ["By their coarse meshes of k-points, the list's energies can be several meV off.", "The crystal's relaxation moved far from the starting structure.", "Spins are opposed in all of the Fe–Fe pairs at 5.19 Å and in none at 5.56 Å. The spins form alternating (010) layers, 4.3 Å apart.", "This is the lowest state found from 18 collinear starts. The list's distances and energies, per Fe, are from rougher runs with fewer k-points, on the structure relaxed from parallel spins. With the two compared states relaxed and with the full k-points, this state lies 22 meV per Fe below parallel spins. The list leaves out further states, from −14.4 up.", "The ground state's band edges weren't searched for again with spin–orbit coupling, so its gap with that may be too wide."]}}